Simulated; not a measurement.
{"formula": "BN", "space_group": "P6_3/mmc", "property": "barrier to an ion's migration", "of": {"ion": "N", "charge": -3, "mechanism": "vacancy", "path": "the easiest"}, "method": {"name": "a search for hops in the learned potential PET-MAD, which gave no path to be calculated in r²SCAN+rVV10", "program": "UPET 0.3.1 and ASE 3.30", "known_error": "Ions with a charge of over 2, whose supercells err more, weren't tested against measurements, but plain r²SCAN missed 15 measured barriers of other vacancies by 0.12 eV on average."}, "notes": ["Within one search, any second potential only recalculates the energies, with no atom moved, and its figures aren't given here.", "The remaining notes are on the crystal's structure and ground state.", "The gap in r²SCAN+rVV10 is typically 20 to 30% too narrow, by our tests."], "values": {"barrier_eV": null}, "structure": {"cell": {"a": 2.499, "c": 7.006}, "sites": [["B", "2c", "1/3", "2/3", 0.25], ["N", "2b", 0, 0, 0.25]], "relaxed_in": "r²SCAN+rVV10", "starting_structure": "a calculated one from the Materials Project"}, "ground_state": {"method": "r²SCAN+rVV10", "program": "dft", "energy_above_hull_meV_per_atom": 14, "magnetic_order": "none"}, "notes_on_the_results": {"notes": ["No barrier is given, since the perfect crystal is unstable in the learned potential PET-MAD: relaxed from small random shifts, its atoms end up to 0.7 Å from their sites, and its energy falls by 6 meV per atom, which is too far for the search to follow hops between those sites. That rests on structures that the potential relaxed and DFT didn't.", "The remaining notes are on the crystal's structure and ground state.", "The crystal lies 14 meV per atom above another structure of this formula, a measured one (COD 9008997) in space group P6_3/mmc too but with its atoms arranged differently."]}, "run_times": {"this_property": ["The learned potential PET-MAD, relaxations and nudged elastic bands for a vacancy's hops, unfinished (47 atoms): 37 s on 16 vCPUs (Intel Xeon)."]}}